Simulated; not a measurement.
{"defect": "a vacancy of O", "place": "1.7 Å into the amorphous SiO₂ from interface 2, the C face, (000-1), of 4H-SiC under SiO₂", "stack": "SiO₂ on the polar faces of 4H-SiC (model 3)", "series": ["the O vacancy in a stack of SiO₂ on the polar faces of 4H-SiC (model 3), by its depth at interface 2, the C face, (000-1), of 4H-SiC under SiO₂"], "model": "The clean cell has 280 atoms and is 11.1 × 11.1 Å in the plane. It repeats 15 Å of 4H-SiC and 12 Å of amorphous SiO₂, with no vacuum. In the plane the 4H-SiC has r²SCAN's lattice constant (a = 3.078 Å). The film is one small, fully bonded network of about 2.2 g/cm³, which stands in for the glass. Interface 1 has 11 Si–O bonds to the film, with one C adatom on a hollow between three Si (the H3 site). Interface 2 has six C–Si and three C–O bonds to the film. The cell is one of 48 networks that were annealed by switching bonds under a model of springs, with eight H atoms on chosen sorts of site. The learned potential PET-MAD relaxed the lowest, and r²SCAN chose among eight for a low energy, a clean gap, a small field in the channel and a usual density. The cell was aged until 47 anneals and pushes with PET-MAD proposed nothing that r²SCAN put 0.01 eV lower. r²SCAN then relaxed its atoms and its period. A real interface has many local structures, and this is only one.", "method": "Plane-wave PAW DFT in our DFT code, with waves that fade out about a cutoff of 510 eV and end at 561, the one k-point (¼, ¼, ¼) and 0.01 eV of Gaussian smearing. The meta-GGA r²SCAN and the screened hybrid HSE06 each relaxed all the atoms, at a fixed lattice. The learned potential PET-MAD, which knows no charge, relaxed 48 starts near this site and proposed 12 forms. Rough neutral single points, and then the relaxed states' orbitals, suggested which charges could be stable with the Fermi level between about -1.6 and 4.7 eV on HSE06's scale below. No charge past ±4 was tried, nor past ±2 in a cell that differs from the clean one only by an O atom or an added H. r²SCAN relaxed the likeliest forms, and some that were built by rule, with the charge +2, +1, 0, −1 or −2. In each charge that it held, it also relaxed any new form among the lowest two that another learned potential found from those forms and 32 or more distortions. That search had two rounds, whose starts and forms are counted together, repeats included. The second had more and other distortions, and handed up to twice as many forms to r²SCAN. HSE06 relaxed the lowest of them and further starts, with the charge 0. Each charge's lowest state was then solved again, in every functional, with a free spin and a search for lower electronic states. A charge counts only if it stays at the defect. Its periodic images are removed by this study's own solution of Komsa and Pasquarello's model, with a Gaussian charge and a fitted dipole between layers of calculated permittivity, lined up at the far atoms. As a check, HSE06 relaxed each state again in a cell of twice the area, without that search. A layer's band edges are calculated apart, in the same functional on a k-mesh, and lined up by the potential at its inner atoms. They are the bulk material's, and lack a thin layer's confinement, though a monolayer's are those of the lone sheet. A crystal's have r²SCAN's shift from spin–orbit coupling, which nothing else has, and a glass's lie in the tails of its bands. No energy has vibrations or temperature.", "known_errors": "Against 10 measured levels of dangling bonds at Si and SiC under SiO₂, HSE06 was 0.58 eV off on average (28% of the gap). That failed our check, as it did no better between like cases than predicting no change. On Si its +1/0 levels were on average 0.31 eV too low (28%), and its 0/−1 levels 0.13 eV too high (12%). On SiC those of a C adatom over a second-layer C, which may not be the measured centre, were 2.01 eV too high (62%). On the hollow site, which was tried afterwards, its +1/0 level was 0.43 eV too low (13%), and its 0/−1 level 0.92 eV too high (28%). Against 46 measured levels of main-group defects in bulk crystals, placed in the middle of such stacks' channels, HSE06 gave a value for 43, and was 0.13 eV off on average (7% of the gap). That missed our marks, but beat predicting no change between like cases. Against 24 measured levels of transition metals placed likewise, HSE06 was 0.18 eV off on average (13% of the gap). That passed our check. Against 9 measured levels in insulators, which are less surely assigned, HSE06 gave a value for 7, and was 0.54 eV off on average (8% of the insulator's calculated gap), mostly too low. That missed our marks, but beat predicting no change between like cases. Against 36 measured valence offsets at insulators, HSE06 was 0.73 eV off on average (36% of their size), mostly too low. That missed our marks, but beat predicting no change between like cases. HSE06's isotropic hyperfine couplings were a median of 22% from 9 measured ones. That missed our marks, but beat predicting no change between like cases. This stack's HSE06 barrier for holes from 4H-SiC into amorphous SiO₂, at its (0001) face, is 0.30 eV (11%) under the median of 4 laboratories' measurements, which span 1.1 eV. This stack's HSE06 barrier for electrons from the valence edge of 4H-SiC into amorphous SiO₂, at its (0001) face, is 1.05 eV (18%) under one laboratory's measurement. A 4×4 k-mesh moved r²SCAN's formation energies of seven defects by up to 0.03 eV (about 1%) in a stack on Si that is 12 Å wide, and a Si vacancy's by 0.18 eV (about 5%) in one of 11 Å. The search for forms had one round unless the method says two, and it can miss a lower one, above all in a glass. After one round, a harder search put some charge over 0.1 eV lower in r²SCAN in 18 of 70 random defects, by 0.55 eV on average (19% of those formation energies) and up to 1.3. After two, a third round did so in 8 of 50 others, by 0.47 eV on average (23% of those formation energies) and up to 1.0. A state with fewer than two unpaired electrons had our DFT code's light search for lower electronic states, and its standard one lowered none of 180 such states. In 139 defects, VASP's r²SCAN levels on the same structures differed by 0.02 eV on average (0.8% of the first layer's HSE06 gap).", "notes": ["Other charges were tried only in r²SCAN, which gave none that HSE06 took up. This cell can't show a shallow level.", "The defect may have further levels in its own layer's wider gap, since a charge whose orbital lies in the bands of 4H-SiC can't be kept on it here."], "conventions": "Edges, levels and orbitals count from each functional's own valence edge of 4H-SiC, where that layer comes nearest to the defect. A formation energy has the Fermi level there, and exchanges atoms with O₂ molecules. Atoms keep their numbers in the clean stack. The near atoms' places count from the defect's centre, with z across the layers. Each is at its periodic image nearest that, so a bond may cross the cell's edge. An IAO charge is an atom's charge in our DFT code's intrinsic atomic orbitals.", "the_site_in_the_clean_stack_in_HSE06": {"atoms": [{"atom": "O226", "bonds_angstrom": ["Si 1.611", "Si 1.630"], "bond_angles_degrees": [131.3], "iao_charge": -0.89}], "distances_between_its_neighbours_angstrom": [2.95]}, "band_edges_eV": {"HSE06": {"4H-SiC": {"valence": 0.0, "conduction": 3.13}, "amorphous SiO₂": {"valence": -2.59, "conduction": 4.88}}, "HISS": {"4H-SiC": {"valence": 0.0, "conduction": 3.67}, "amorphous SiO₂": {"valence": -2.95, "conduction": 5.59}}, "TASK": {"4H-SiC": {"valence": 0.0, "conduction": 2.96}, "amorphous SiO₂": {"valence": -2.38, "conduction": 6.12}}, "r²SCAN": {"4H-SiC": {"valence": 0.0, "conduction": 2.6}, "amorphous SiO₂": {"valence": -2.16, "conduction": 4.2}}, "G₀W₀ from HSE06, in the bulk crystal, on HSE06's scale, with no like correction to the defect's levels": {"known_error": "G₀W₀'s edges aren't shown to be better than the hybrids'. It has no vertex terms or vibrations, its gap of Si is 1.41 eV, or 26% over the 1.12 measured at room temperature, and a start from r²SCAN made seven crystals' gaps 6 to 15% narrower.", "4H-SiC": {"valence": -0.68, "conduction": 3.01}}}, "lowest held charges as the Fermi level rises through the gap of 4H-SiC": {"HSE06": ["0"], "HISS": ["0"], "TASK": ["0"], "r²SCAN": ["0"]}, "charge_states": [{"charge": "0", "formation_energy_eV": {"HSE06": 5.46, "HISS": 5.86, "r²SCAN": 5.65}, "in_HSE06": {"net_spin_moment_mu_B": 0, "atoms": [{"atom": "Si202", "bonds_angstrom": {"O245": 1.657, "O272": 1.658, "C12": 1.888, "Si196": 2.497}, "bond_angles_degrees": [96.4, 96.4, 98.4, 101.2, 120.8, 146.8], "iao_charge": 1.18, "iao_charge_in_the_clean_stack": 1.66}, {"atom": "Si196", "bonds_angstrom": {"O280": 1.64, "O236": 1.673, "C8": 1.937, "Si202": 2.497}, "bond_angles_degrees": [99.7, 99.7, 99.8, 103.6, 124.1, 125.3], "iao_charge": 1.21, "iao_charge_in_the_clean_stack": 1.63}], "distances_across_the_defect_angstrom": {"Si202–Si196": 2.5}, "new_bonds_angstrom": {"Si196–Si202": 2.5}, "largest_move_of_a_host_atom_angstrom": {"within 5 Å": 0.29, "beyond": 0.21}, "included_correction_for_periodic_images_eV": 0.0, "near_atoms_angstrom": {"Si202": [1.26, 0.4, 0.53], "Si196": [-0.6, -1.25, 0.42], "O236": [-1.76, -1.29, -0.79], "O245": [2.41, -0.56, -0.18], "O272": [1.85, 1.87, 0.03], "O280": [0.16, -2.67, 0.11], "O240": [-0.02, -0.85, -2.59], "C12": [1.23, 0.64, 2.4], "O255": [-2.22, 1.42, 1.1], "C8": [-0.96, -1.48, 2.31], "Si212": [-1.37, -1.71, -2.34], "Si26": [0.76, -1.05, 3.05], "H186": [2.07, -2.26, 1.39], "C11": [-1.85, 1.43, 2.52], "Si27": [-0.08, 1.9, 2.99], "O234": [1.73, 1.12, -2.97], "Si192": [0.91, -0.1, -3.66]}}, "change of HSE06's formation energy in a cell of twice the area, eV": 0.0}], "to_add_to_HSE06's_formation_energies_eV": {"with O from amorphous SiO₂ that is in equilibrium with the element Si": -4.29}, "charges_tried_and_not_held": {"r²SCAN": {"+2": "a hole lay in the stack's own filled states, wholly or in part", "+1": "a hole lay in the stack's own filled states, wholly or in part", "−1": "an electron lay in the stack's own empty states, wholly or in part", "−2": "an electron lay in the stack's own empty states, wholly or in part"}}, "agreement_of_the_functionals": {"formation_energies_of_one_sign": "1 of 1"}, "run_times": ["r²SCAN relaxation in our DFT code, 11 runs (279 to 280 atoms): 40 to 601 s each on 16 vCPUs (AMD EPYC, Intel Xeon).", "search of the defect's forms with the learned potential PET-MAD, 2 runs (279 atoms): 373 to 376 s each on 16 vCPUs (AMD EPYC, Intel Xeon).", "r²SCAN single point with a search for lower states in our DFT code, 2 runs (279 to 280 atoms): 90 to 104 s each on 16 vCPUs (AMD EPYC).", "r²SCAN rough single points on the proposed forms in our DFT code, 4 runs (279 atoms): 55 to 104 s each on 16 vCPUs (AMD EPYC, Intel Xeon).", "relaxations with a learned potential, and not DFT, 2 runs (279 atoms): 10 to 12 s each on one shared H100.", "HSE06 relaxation in our DFT code, 2 runs (279 to 280 atoms): 203 to 263 s each on 16 vCPUs (AMD EPYC).", "HSE06 single point with a search for lower states in our DFT code (280 atoms): 31 s on one H200.", "HSE06 single point with a search for lower states in our DFT code (279 atoms): 455 s on 32 vCPUs (AMD EPYC).", "HISS single point with a search for lower states in our DFT code (279 atoms): 47 s on one H100.", "HISS single point with a search for lower states in our DFT code (280 atoms): 70 s on one H200.", "TASK single point with a search for lower states in our DFT code, 2 runs (279 to 280 atoms): 89 to 187 s each on 16 vCPUs (AMD EPYC, Intel Xeon).", "HSE06 relaxation in our DFT code (560 atoms): 70 s on one H200.", "HSE06 relaxation in our DFT code (559 atoms): 38 s on one H100."]}